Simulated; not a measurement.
{"formula": "Ca3Al2N4", "space_group": "C2/c", "property": "point defect", "of": {"defect": "Al vacancy"}, "method": {"name": "r²SCAN supercell at one k-point, searched from several starting structures in PBEsol, corrected for its size, and set against HSE06's band edges", "program": "VASP 6.6.1, with our DFT code for the band edges and the permittivity, our DFT code for the search for higher spins, and pydefect 0.10.1 for the correction", "known_error": "This sort of defect wasn't checked systematically, but donors' levels deeper than 0.1 eV were 0.4 eV from measured ones on average, and anion vacancies' 0.6 eV, and localised holes were up to 0.8 eV too deep; formation energies were 0.5 eV off for Schottky and Frenkel pairs, nearly all in halides, and a like calculation of neutral oxygen vacancies was 0.8 eV off."}, "notes": ["Charges from +3 to −3 were calculated, in a supercell of 72 atoms whose images lie 9.9 Å apart. There, at one mean-value k-point, away from Γ, VASP relaxed 39 defect structures with PBEsol, and then, with r²SCAN, the best at each charge that the defect held. A relaxation stops, often at its first step in the second functional, once it is predicted to gain under 4 meV more in the first or 8 meV in the second, and that gain is counted. One that runs out of steps may have up to 50 meV left. The size correction (after Kumagai and Oba) uses a static permittivity of 15 to 20 by axis.", "At a charge of −1 or above, the vacancy's holes can bond the anions around it in many ways. So further starting structures brought those anions together, or moved one towards the empty site. The most promising new structures, if any, were also relaxed in r²SCAN, and count where it finds them clearly lower. A still lower one isn't ruled out.", "The remaining notes are on the crystal's structure and ground state.", "The gap in r²SCAN is typically 20 to 30% too narrow, by our tests."], "caution": "Some of these results are doubtful; see the notes after them.", "values": {"host_band_gap_eV": 3.75, "stable_charges": null, "transition_levels": [{"charges": "+3/+2", "above_valence_band_eV": null, "below_conduction_band_eV": null}, {"charges": "+2/+1", "above_valence_band_eV": null, "below_conduction_band_eV": null}, {"charges": "+1/-1", "above_valence_band_eV": null, "below_conduction_band_eV": null}, {"charges": "-1/-2", "above_valence_band_eV": null, "below_conduction_band_eV": null}, {"charges": "-2/-3", "above_valence_band_eV": 1.48, "below_conduction_band_eV": 2.26, "kind": "hole localised at the defect"}], "formation_energy_with_fermi_level_at_valence_band_top_eV": {"+3": 2.15, "+2": null, "+1": 3.33, "0": 4.74, "-1": null, "-2": 6.74, "-3": 8.22}, "formation_energy_with_fermi_level_in_mid_gap_eV": 2.6, "growth_for_these_energies": {"favours_the_defect": "most", "chemical_potentials_from_elements_at_0_K_eV": {"Al": -2.52}, "in_equilibrium_with": ["N₂ gas at 1000 K and 1 bar", "solid Ca₃AlN₃ from the Materials Project"]}, "opposite_growth": {"chemical_potentials_from_elements_at_0_K_eV": {"Al": -0.92}, "in_equilibrium_with": ["solid Ca₃Al₃N₅ from the Materials Project", "solid Ca₂N from the Materials Project"], "adds_to_formation_energy_eV": 1.59}, "unpaired_electrons": {"+3": 0, "+2": 1, "+1": 2, "-1": 2, "-2": 1, "-3": 0}, "capture_of_a_carrier": {"charge_before": -2, "captures": "electron", "zero_phonon_line_eV": 2.26, "relaxation_energy_eV": 0.72, "mean_phonon_energy_meV": 55, "huang_rhys_factor": 13.2, "classical_barrier_to_nonradiative_capture_eV": 0.83, "emission_peak_if_radiative_eV": 1.55, "emission_width_at_300_K_eV": 0.53}}, "structure": {"cell": {"a": 10.553, "b": 8.23, "c": 5.495, "beta": 92.14}, "sites": [["Ca", "4e", 0, 0.1014, 0.25], ["Ca", "8f", 0.1157, 0.362, 0.546], ["Al", "8f", 0.2047, 0.1187, 0.912], ["N", "8f", 0.1221, 0.319, 0.0194], ["N", "8f", 0.1632, 0.0734, 0.5817]], "relaxed_in": "r²SCAN", "starting_structure": "a measured one from the Crystallography Open Database"}, "ground_state": {"method": "r²SCAN", "program": "our DFT code", "energy_above_hull_meV_per_atom": 0, "magnetic_order": "none"}, "notes_on_the_results": {"notes": ["Aligned by the mean electrostatic potential, HSE06's valence-band top lies 0.57 eV below r²SCAN's, and its conduction-band bottom 0.23 eV above r²SCAN's, whose gap is 2.95 eV with the supercell's settings. Unless it is said below, a deep level stays put while those edges move, so its depth changes by that edge's shift.", "The level (−1/−2) isn't settled, since if the localised hole comes out too deep, it comes out too near the valence band. At the level (−2/−3) the hole is localised on a pair of N that were 2.95 Å apart. Its energy is taken from the orbital that it empties, in the distorted cell with that orbital filled, since r²SCAN would spread it out, and moves with the valence-band top from r²SCAN to HSE06.", "At a charge of −3, one Ca atom nearby moves 1.1 Å towards the site, and then has 4 N at 2.23 to 2.71 Å, while one other Ca atom moves 0.5 Å towards the site. At a charge of −1, with two unpaired electrons and 61% of the atoms' spin on two N, its 4 nearest N (at first 1.89 to 1.97 Å away) move by 0.2 to 0.4 Å outwards. At a charge of +1, with two unpaired electrons and 80% of the atoms' spin on two N, one N atom nearby moves 2.8 Å, into the empty site, and then has 1 N at 1.27 Å. At a charge of +2, with one unpaired electron and 79% of the atoms' spin on two N, one N atom nearby moves 2.9 Å, into the empty site, and then has 1 N at 1.21 Å. At a charge of +3, one N atom nearby moves 2.6 Å, into the empty site, and then has 1 N at 1.33 Å, while one other N atom moves 1.6 Å, and 3 atoms have between them formed 2 N–N bonds of 1.33 Å. At a charge of −2 the defect has the localised hole. It is shared by two N, which close from 2.95 to 2.78 Å and hold 50% and 22% of its orbital.", "Where a closed shell's last filled and first empty orbitals lay close in energy and were at least partly localised, our DFT code relaxed it in r²SCAN both without spin and as a triplet. For the charge of +1, where they lay 0.29 eV apart, the triplet was then relaxed in VASP too, and there it lies 0.48 eV lower than the closed shell, and so takes its place. No state with opposed spins and no net moment was sought.", "At a charge of −2 the defect can capture an electron from the conduction-band bottom, which frees 2.26 eV. The atoms then move, by 2.8 amu^½ Å in mass-weighted distance, and give 0.72 eV to phonons, so the emission peaks at 1.55 eV. Of that relaxation, 0.24 eV is the correction for the cell's size, mostly for the ions' polarisation beyond it. The motion and its forces are only those within the cell. By the forces that set off that motion, the phonons' mean energy is 55 meV, and so the Huang–Rhys factor is 13. That makes the band 0.47 eV wide at half its height in the cold, and 0.53 eV at 300 K. The two states' parabolas cross 0.83 eV up, which is the classical barrier to capture without light. Any error in HSE06's gap passes into these energies. Stiff modes rule the phonons' mean energy, so the Huang–Rhys factor is a lower bound. In our tests in GaN, this method's emission peaks were 0.15 to 0.9 eV too low.", "This method gives each carrier all of its band edge's move from r²SCAN to HSE06, or none of it, though a carrier may really take a part. Carriers that several atoms near the defect share are given none, which may leave the calculated state too low at a charge of +3, +2, +1 and −1. So the energy at a charge of +2 or −1 turns on that, and isn't settled. That leaves the list of stable charges and the levels (+3/+2), (+2/+1), (+1/−1) and (−1/−2) unsettled.", "These numbers aren't settled, and are only for information. The charges that came out stable are +3, +2, +1, −1, −2 and −3. With the Fermi level at the valence-band top, the formation energy came out at 2.63 eV at a charge of +2 and 5.55 eV at −1. Counted from the valence-band top, the runs put the level (+3/+2) at 0.48 eV, the level (+2/+1) at 0.70 eV, the level (+1/−1) at 1.11 eV and the level (−1/−2) at 1.19 eV.", "N₂ is taken as no richer than at 1000 K and 1 bar, and all else is at 0 K. With the Fermi level less than 1.01 eV below the conduction-band bottom its energy is below zero, so it would form until it had pushed the Fermi level back.", "The size correction reaches 1.6 eV, so the energy at a charge of −3 is less sure. Each charge's spin was chosen at a k-point that splits degenerate levels, and in PBEsol unless another came close there or a triplet was run as above, so a higher one may be the true one. Only the nearest neighbours are listed, so longer bonds may be left out. HSE06 often makes so wide a gap too narrow, by a few tenths of an eV or, in the widest, by over 2 eV, so levels may lie further from one edge or both than is given, and one just inside the true gap may be missed. The edges' error also passes into the formation energies of charged states, and of those with a shallow or localised carrier.", "Another form of this crystal is 5 meV per atom lower, so this one may be unstable to a distortion that this supercell can't hold."]}, "run_times": {"this_property": ["Our DFT code, r²SCAN single point (18 atoms, 48 k-points): 7 s on 4 vCPUs (AMD EPYC).", "Our DFT code, HSE06 single point with band energies (18 atoms, 50 k-points, bands at 2 k-points): 86 s on 16 vCPUs (AMD EPYC).", "Our DFT code, r²SCAN single point with band energies (18 atoms, 90 k-points, bands at 4 k-points): 13 s on 4 vCPUs (AMD EPYC).", "Our DFT code, r²SCAN DFPT Γ-point phonons, permittivity and Born charges with their ground state (18 atoms, 72 k-points, further k-points of its own for the field's response): 33 s on 16 vCPUs (AMD EPYC).", "pydefect, finite-size charge corrections, 56 runs: 2 to 5 s each on 4 vCPUs, summing to 2.3 min.", "Our DFT code, r²SCAN relaxation of a supercell's atoms, to compare its spins, 2 runs (71 atoms, 1 k-point): 85 s (2 steps) and 5.3 min (spin-polarised, 5 steps) on 4 vCPUs (Intel Xeon).", "Its runs, timed or not, include those on the perfect crystal, and any on an element, but not those behind its hull of competing phases."]}}